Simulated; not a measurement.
{"material": "amorphous Si₆₄Ba₃₆ oxynitride with 64% N", "family": "silicate glasses and oxynitrides", "design": {"base": "Si", "second": "Ba", "second_percent": 36, "third": null, "third_percent": 0, "fourth": null, "fourth_percent": 0, "nitrogen": 64}, "nominal_atomic_percent": {"Ba": 16.05, "N": 35.46, "O": 19.95, "Si": 28.54}, "method": "One cell of this glass, which learned potentials quenched from the melt and DFT then relaxed. One cell's values scatter about the glass's. Springs kept the hot anions from pairing. So fast a quench leaves more disorder than a real glass has, and the composition may really crystallise or unmix. VASP then calculated the cells in r²SCAN+rVV10 at one k-point, without spin. A cell counts as relaxed if no force is over 0.15 eV/Å. A learned potential proposes how the ions follow a strain or a field, and directions in which it slides are pinned. That can leave one cell's modulus a fifth too high. The moduli are Voigt's averages, an upper bound. Neighbours are counted within 1.32 times the cation's usual distance to its three nearest anions, and their means are over the cations. The mean bond length averages each kind of bond's median. The formation energy is from the elements' crystals and molecules, whose runs had their own cutoff and k-meshes, with no correction. The electrons' responses are plain r²SCAN's. The spectrum is of independent electrons on a finer mesh, with the empty bands raised by HSE06's shift. Tauc's line is fitted where α is 30,000 to 200,000 per cm, and no gap is given where it ends well below the cells' lowest transitions. The index is at 633 nm, from ε∞ in a finite field, with that spectrum's dispersion.", "check_against_measurements": {"summary": "Against measurements on dense films and bulk glasses of oxides and oxynitrides, this method's mean error, and its root-mean-square error in a change, were: density 1% low and 5% (45 cases); Young's modulus 18% low and 21% (29 cases); index 1% high and 3% (34 cases); dielectric constant κ 3% low and 37% (76 cases); Tauc gap 13% low and 23% (31 cases, and 1 with no value). Over amorphous materials of all sorts, they were 1% high and 2% for 50 bond lengths, and 1% high and 13% for 53 coordination numbers. No formation energy or thermal conductivity was compared.", "properties": {"density": {"bar": "met", "least_change_taken_as_resolved": "12%"}, "Young's modulus": {"bar": "missed, with an error in a change of 21% (23% among films), against a bar of 11% and 64% for predicting no change", "least_change_taken_as_resolved": "26%"}, "refractive index": {"bar": "missed, with an error in a change of 4.1% among films, against a bar of 3.5% and 19% for predicting no change", "least_change_taken_as_resolved": "7%"}, "dielectric constant κ": {"bar": "missed, with an error in a change of 37% (45% among films), against a bar of 15% and 90% for predicting no change", "least_change_taken_as_resolved": "45%"}, "Tauc gap": {"bar": "missed, with an error in a change of 23%, against a bar of 9% and 39% for predicting no change", "least_change_taken_as_resolved": "26%"}, "mean bond length": {"bar": "missed, with an error in a change of 2.7% among films, against a bar of 2% and 22% for predicting no change", "least_change_taken_as_resolved": "4%"}, "mean coordination number": {"bar": "missed, with an error in a change of 13% (15% among films), against a bar of 10% and 69% for predicting no change", "least_change_taken_as_resolved": "17%"}}}, "atoms_in_the_cell": {"Ba": 16, "N": 36, "O": 20, "Si": 29}, "density_g_per_cm3": 4.067, "youngs_modulus_gpa": 81.499, "mean_coordination": 5.156, "mean_bond_length_angstrom": 2.302, "formation_energy_ev_per_atom": -1.896, "static_dielectric_constant": 11.499, "refractive_index": 1.921, "tauc_gap_ev": 3.795, "bulk_modulus_gpa": 62.252, "shear_modulus_gpa": 31.791, "electronic_dielectric_constant": 3.565, "hse06_gap_between_levels_at_gamma_ev": 3.511, "failures": [], "structure_from_the_learned_potential": {"cubic_cell_side_angstrom": 11.65, "positions_angstrom": {"Ba": [[1.475, 0.776, 0.188], [10.111, 1.628, 6.386], [9.54, 10.883, 3.208], [2.184, 6.571, 10.04], [11.156, 6.588, 4.0], [1.638, 10.611, 4.059], [3.223, 6.961, 2.295], [5.719, 11.495, 2.199], [7.476, 5.951, 1.261], [6.508, 1.328, 7.531], [8.235, 2.081, 11.224], [2.09, 1.44, 7.262], [9.555, 7.589, 8.477], [6.664, 7.69, 5.582], [5.461, 4.114, 4.361], [3.643, 9.271, 7.878]], "N": [[10.868, 10.431, 10.006], [5.834, 6.16, 10.529], [4.049, 11.171, 0.082], [9.633, 10.319, 7.418], [10.509, 1.886, 3.415], [5.375, 11.196, 9.165], [2.159, 10.156, 10.102], [10.385, 5.946, 1.342], [1.316, 3.627, 10.394], [3.055, 4.962, 6.677], [11.494, 8.402, 0.213], [8.065, 9.898, 9.739], [3.874, 8.171, 11.296], [3.292, 2.721, 5.01], [1.733, 1.531, 2.971], [4.581, 2.309, 2.498], [8.963, 7.523, 11.083], [0.803, 10.796, 7.659], [3.398, 1.553, 9.735], [7.276, 6.234, 7.934], [9.047, 10.123, 0.616], [4.057, 4.254, 9.461], [5.848, 8.433, 9.338], [11.63, 10.675, 1.326], [8.98, 3.651, 1.78], [6.62, 8.625, 0.415], [2.065, 5.445, 4.391], [10.918, 3.905, 8.275], [0.737, 8.218, 8.621], [6.91, 3.752, 9.388], [0.81, 3.415, 6.066], [10.242, 3.87, 11.022], [11.41, 8.608, 5.983], [6.791, 9.949, 7.204], [3.098, 3.355, 0.373], [0.283, 3.494, 1.535]], "O": [[0.204, 6.112, 6.977], [4.587, 6.49, 8.122], [10.159, 4.671, 5.73], [8.018, 3.808, 6.801], [8.947, 0.768, 9.02], [8.34, 3.066, 4.431], [8.381, 9.415, 5.055], [4.863, 4.981, 1.98], [11.205, 11.243, 5.333], [7.905, 5.639, 4.684], [3.85, 0.215, 4.032], [8.06, 0.288, 5.814], [7.974, 1.246, 2.49], [5.683, 3.514, 0.065], [2.261, 7.593, 6.348], [1.691, 5.687, 0.691], [0.815, 8.403, 2.873], [4.329, 6.905, 4.92], [2.353, 9.474, 1.234], [5.581, 4.218, 7.16]], "Si": [[10.333, 7.198, 0.294], [10.354, 4.262, 1.029], [2.964, 6.311, 5.55], [1.554, 4.115, 0.518], [5.5, 7.961, 11.023], [7.087, 4.556, 7.927], [11.34, 3.793, 9.828], [9.398, 10.863, 9.08], [3.349, 1.732, 3.602], [4.234, 4.883, 7.834], [6.567, 9.939, 8.877], [8.955, 2.458, 2.954], [10.627, 10.046, 0.067], [8.194, 10.399, 6.334], [8.113, 9.057, 11.346], [3.046, 3.105, 10.287], [0.749, 9.168, 1.464], [8.609, 4.386, 5.356], [0.743, 9.896, 9.136], [6.051, 6.816, 8.918], [2.226, 3.998, 5.363], [4.529, 3.514, 1.337], [5.666, 4.423, 10.318], [4.228, 0.157, 10.2], [0.709, 7.707, 7.006], [11.454, 4.513, 6.825], [11.211, 10.193, 6.59], [0.316, 2.341, 2.822], [3.164, 9.708, 11.432]]}}, "structure_relaxed_by_dft": {"cubic_cell_side_angstrom": 11.613, "positions_angstrom": {"Ba": [[1.577, 0.763, 0.416], [9.861, 1.666, 6.47], [9.561, 10.859, 3.181], [2.167, 6.516, 10.099], [11.509, 6.102, 3.731], [1.643, 10.506, 4.238], [3.435, 7.028, 2.28], [5.744, 11.475, 2.204], [7.498, 5.863, 1.222], [5.679, 1.359, 7.149], [8.129, 1.992, 11.131], [1.662, 1.62, 7.364], [9.423, 7.709, 8.371], [6.816, 7.73, 5.491], [5.449, 4.177, 4.355], [3.724, 9.099, 7.705]], "N": [[10.933, 10.318, 10.002], [5.848, 6.109, 10.524], [4.127, 11.144, 0.062], [9.526, 10.456, 7.445], [10.461, 1.852, 3.404], [5.178, 11.121, 9.013], [2.374, 10.291, 10.01], [10.358, 5.889, 1.262], [1.323, 3.654, 10.452], [2.963, 5.013, 6.713], [11.538, 8.32, 0.252], [8.011, 10.062, 9.787], [3.896, 8.114, 11.298], [3.364, 2.637, 5.188], [1.75, 1.556, 3.118], [4.561, 2.32, 2.587], [8.967, 7.544, 10.992], [0.777, 10.811, 7.638], [3.219, 1.509, 9.675], [7.24, 6.192, 7.884], [9.102, 10.05, 0.649], [4.024, 4.217, 9.462], [5.917, 8.398, 9.38], [0.04, 10.582, 1.399], [8.959, 3.585, 1.692], [6.64, 8.578, 0.478], [2.488, 5.366, 4.255], [11.239, 3.618, 8.135], [0.989, 8.244, 8.6], [6.854, 3.702, 9.327], [0.72, 3.639, 5.63], [10.211, 3.888, 10.884], [11.197, 8.594, 6.141], [6.743, 9.792, 7.23], [3.111, 3.314, 0.42], [0.288, 3.481, 1.588]], "O": [[0.175, 6.104, 7.128], [4.545, 6.489, 8.176], [10.032, 4.797, 5.821], [7.889, 3.781, 6.695], [9.35, 0.916, 9.206], [8.357, 3.085, 4.368], [8.265, 9.699, 5.035], [4.929, 4.963, 1.956], [11.129, 11.264, 5.357], [7.838, 5.618, 4.547], [3.884, 0.163, 4.085], [7.725, 0.481, 6.095], [7.938, 1.217, 2.482], [5.665, 3.441, 0.068], [2.107, 7.585, 6.123], [1.767, 5.673, 0.873], [0.928, 8.297, 2.93], [4.406, 7.101, 5.109], [2.397, 9.453, 1.24], [5.482, 4.233, 7.133]], "Si": [[10.312, 7.176, 0.259], [10.326, 4.204, 0.951], [3.041, 6.342, 5.533], [1.59, 4.109, 0.606], [5.53, 7.904, 11.028], [7.012, 4.512, 7.874], [11.366, 3.717, 9.759], [9.458, 10.928, 9.148], [3.376, 1.703, 3.718], [4.159, 4.897, 7.858], [6.498, 9.972, 8.891], [8.933, 2.434, 2.907], [10.679, 9.965, 0.102], [8.035, 10.522, 6.417], [8.108, 9.067, 11.327], [3.02, 3.057, 10.287], [0.81, 9.079, 1.529], [8.548, 4.408, 5.298], [0.866, 9.911, 9.097], [6.059, 6.79, 8.912], [2.337, 3.999, 5.327], [4.544, 3.477, 1.37], [5.645, 4.374, 10.295], [3.912, 11.596, 10.041], [0.677, 7.701, 7.015], [11.44, 4.536, 6.735], [11.088, 10.225, 6.622], [0.327, 2.359, 2.938], [3.269, 9.677, 11.443]]}}, "run_times": ["melt and quench on the learned potential PET-MAD-S 1.6 (with VASP's single points, to correct its pressure), 6 runs (101 to 103 atoms): 6,644 to 7,407 s each on 4 vCPUs (AMD EPYC).", "r²SCAN+rVV10 relaxation in VASP, 6 runs (101 to 103 atoms): 708 to 3,387 s each on 16 vCPUs (AMD EPYC).", "r²SCAN response to a field in VASP, 4 runs (101 to 103 atoms): 1,178 to 2,770 s each on 16 vCPUs (AMD EPYC, Intel Xeon).", "r²SCAN+rVV10 force constants in VASP, 4 runs (101 to 103 atoms): 769 to 994 s each on 16 vCPUs (AMD EPYC, Intel Xeon).", "r²SCAN+rVV10 elastic constants in VASP, 6 runs (101 to 103 atoms): 1,043 to 1,500 s each on 16 vCPUs (AMD EPYC, Intel Xeon).", "HSE06 levels in VASP, 4 runs (101 to 103 atoms): 147 to 248 s each on 16 vCPUs (AMD EPYC, Intel Xeon).", "r²SCAN optical spectrum in VASP, 4 runs (101 to 103 atoms): 458 to 1,165 s each on 16 vCPUs (AMD EPYC, Intel Xeon)."]}